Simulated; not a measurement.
{"material": "amorphous Si₂N₂O", "defect": "Tl in place of Si", "method": "These results are calculated by density functional theory, in the hybrid HSE06 unless a key names another functional. The film is modelled by 6 periodic cells, with no surface, which were chosen from 32 for a low energy, a wide gap and few dangling bonds. First the learned potential PET-MAD-S 1.6 quenched 1 from the melt at about 60 K/ps, with springs to keep hot anions from pairing; learned NEP potentials quenched 5 from the melt at about 4 K/ps and a chosen density, with springs against gas molecules, and the learned PET-MAD-S 1.6 annealed those. r²SCAN then aged each by keeping whichever of over 100 local disturbances lowered it, and r²SCAN+rVV10 relaxed it to zero stress. Plain r²SCAN then relaxed its atoms once more. Each site is a random Si atom of a cell. The film only relaxes about the defect, and isn't melted or annealed with it, so an impurity that was there during growth may be bonded otherwise. Our plane-wave PAW DFT code relaxed each charge at fixed volume and spin, first in r²SCAN (500 eV) from distorted starts and from the neighbouring charges' structures, and then in HSE06 (450 eV) from the best of those, at the k-point (¼, ¼, ¼), with Γ too for the band edges. Spin–orbit coupling and zero-point motion are left out. Charged cells have Kumagai and Oba's correction, and vertical levels that of Gake et al., both in our own code, with the film's dielectric constants from perturbation theory in r²SCAN, at Γ in one to three of its cells.", "known_error": "In our tests, mostly on vacancies, H and main-group guests in oxides and nitrides, a site's thermodynamic level in HSE06 moved by 0.05 eV in VASP at the same structures (root mean square), by 0.2 in a cell four times as large, and by 0.2 with 60% more starts, which moved a mean of six sites by 0.1. Most hardly moved, and a few by 1 eV or more. Those starts moved HSE06's vertical levels by 0.4 eV, and formation energies in both HSE06 and r²SCAN by 0.2, apart from two sites in Si₃N₄. Where we compared them, HSE06's gaps of such cells lay from about 1.5 eV under measured ones (SiO₂ and AlN) to about 1 over (Nb₂O₅), so whether a level near an edge is in a real film's gap isn't settled.", "check_against_measurements": "We found no measured level of an identified defect in an amorphous nitride. In HSE06, eleven vertical levels in amorphous oxides were 0.9 eV from measured absorption, photoemission and detrapping energies (root mean square), which misses our bar of 0.6, though an absorption also has the attraction that these leave out. The error in a change was 1.2 eV, against 2.1 for predicting none. HSE06's thermodynamic levels in two silicate glasses failed against redox potentials in melts: under 80% of pairs were in order, and changes were worse than predicting none. A melt compensates each charge and these cells don't, and the errors follow the defect's charge, by about 1 eV for each unit.", "definitions": "A level is the Fermi level at which two relaxed charges are equal in energy, whatever barrier lies between them. A vertical level keeps the atoms of its first charge, and has no attraction between electron and hole. Each method's edges are its own highest filled and lowest empty levels of the same cell with nothing added. They can be tail states, and they and the film's own traps can lie on the miscoordinated atoms that a fast quench leaves. U is the level at which a charge gains an electron less that at which it loses one. It is given only at sites where every carrier is on or beside the defect, and the spin on the Tl changes in both steps with no bond between anions made or broken, so its mean needn't be the difference of the mean levels. A carrier counts as spread if under about half of it lies in a sphere of 15 atoms' volume. So small a cell can't hold a shallow, hydrogen-like state. A state with no unpaired electron is spin-restricted. Each method has its own state of each charge, which is the lowest that it found, except that one with a spread carrier has to be 0.7 eV lower to count, and one with a carrier trapped elsewhere 0.5 eV. Charges that weren't tried can be lower, as the film itself can trap further carriers. A bond is any contact within 0.45 Å of the covalent radii's sum that no third atom bridges at over 80°. Formation energies have the Fermi level at the method's own valence edge, and exchange atoms with hcp Tl and Si. They leave out what the glass itself gained, where undoing the defect shows a gain. If the Tl held all the change, its formal valence would be the charge plus 4. An atom's spin or share is that in its Voronoi cell.", "charges_tried": ["0", "−1", "−2"], "charges_left_out_as_too_large_for_the_cell": ["−3"], "site": "5 of 6", "place_angstrom": [3.27, 5.05, 8.63], "bonds_of_the_Si_that_was_there_in_r2scan": "O at 1.61, O at 1.64, N at 1.75, N at 1.79 Å", "the_host_cells_atoms_by_number_of_bonds_in_r2scan": {"N": {"2": 1, "3": 41, "4": 2}, "O": {"2": 22}, "Si": {"4": 43, "5": 1}}, "structure_before_relaxing_made_from_the_r2scan_host": {"lattice_angstrom": [[11.337, 0.254, -0.166], [0.25, 10.984, -0.148], [-0.163, -0.148, 10.613]], "positions_angstrom": {"N1": [8.77, 9.13, 2.86], "N2": [8.17, 6.69, 4.06], "N3": [2.21, 6.44, 2.21], "N4": [10.74, 3.15, 1.56], "N5": [10.92, 9.67, 0.27], "N6": [0.51, 2.91, 10.1], "N7": [9.17, 7.46, 9.51], "N8": [11.46, 5.09, 3.51], "N9": [9.17, 4.62, 10.14], "N10": [5.64, 9.97, 2.73], "N11": [2.77, 4.83, 10.33], "N12": [8.68, 7.69, 6.68], "N13": [3.48, 1.18, 2.65], "N14": [6.34, 8.63, 5.38], "N15": [10.79, 10.63, 2.88], "N16": [7.32, 0.22, 6.13], "N17": [9.13, 4.55, 5.44], "N18": [8.39, 0.29, 0.86], "N19": [7.36, 4.24, 8.06], "N20": [2.13, 9.41, 2.17], "N21": [6.39, 2.25, 1.66], "N22": [6.63, 4.73, 0.22], "N23": [3.69, 10.61, 0.24], "N24": [2.83, 3.4, 8.26], "N25": [6.66, 5.74, 5.85], "N26": [4.66, 9.15, 8.93], "N27": [-0.02, 8.02, 7.86], "N28": [7.24, 9.33, 8.19], "N29": [7.6, 2.59, 5.81], "N30": [10.2, 1.32, 5.37], "N31": [10.31, 1.21, 9.96], "N32": [4.44, 4.2, 2.03], "N33": [9.78, 2.94, 7.61], "N34": [3.45, 2.3, 0.21], "N35": [5.73, 0.41, 10.11], "N36": [-0.3, 5.66, 1.09], "N37": [4.19, 8.08, 0.94], "N38": [4.15, 10.43, 4.59], "N39": [1.0, 0.55, 1.45], "N40": [5.65, 1.64, 4.31], "N41": [7.08, 4.03, 3.27], "N42": [8.21, 1.09, 3.54], "N43": [3.41, 0.74, 8.56], "N44": [2.04, 3.66, 2.07], "O45": [8.64, 6.83, 1.38], "O46": [0.62, 1.98, 3.82], "O47": [2.84, 9.79, 6.75], "O48": [6.75, 6.8, 8.35], "O49": [4.02, 7.91, 3.65], "O50": [6.67, 9.06, 0.22], "O51": [5.06, 2.29, 6.97], "O52": [0.52, 1.46, 7.72], "O53": [2.27, 8.54, 9.3], "O54": [2.73, 1.44, 6.12], "O55": [5.36, 10.58, 6.89], "O56": [0.43, 7.13, 10.02], "O57": [11.25, 7.84, 2.88], "O58": [0.29, 3.57, 5.98], "O59": [11.05, 6.5, 5.73], "O60": [10.46, 8.98, 5.14], "O61": [1.41, 10.69, 4.75], "O62": [4.72, 5.31, 7.98], "O63": [9.66, 9.9, 8.8], "O64": [2.25, 6.2, 8.05], "O65": [7.69, 2.3, 9.94], "O66": [6.42, 7.59, 2.35], "Si67": [3.5, 2.73, 1.89], "Si68": [10.39, 7.86, 6.36], "Si69": [8.01, 7.57, 2.63], "Si70": [0.58, 3.35, 2.93], "Si71": [7.11, 1.43, 0.35], "Si72": [10.76, 5.04, 5.11], "Si73": [2.3, 3.22, 9.9], "Si74": [8.93, 10.81, 2.35], "Si75": [6.29, 5.47, 7.53], "Si76": [9.74, 10.73, 10.17], "Si77": [7.59, 3.95, 9.79], "Si78": [2.58, -0.01, 1.77], "Si79": [4.69, 0.44, 3.59], "Si80": [3.08, 7.94, 2.29], "Si81": [6.16, 4.05, 1.64], "Si82": [10.33, 8.99, 3.55], "Si83": [6.17, 1.63, 5.98], "Si84": [8.44, 3.68, 6.85], "Si85": [0.15, 1.75, 0.7], "Si86": [1.32, 7.36, 8.69], "Si87": [10.75, 4.36, 0.34], "Si88": [8.49, 1.17, 5.27], "Si89": [0.49, 6.15, 2.53], "Si90": [9.52, 6.41, 0.11], "Si91": [6.78, 9.85, 6.6], "Si92": [10.94, 2.48, 6.42], "Si93": [6.19, 9.74, 9.46], "Si94": [2.82, 10.85, 5.51], "Si95": [10.83, 2.22, 8.73], "Si96": [7.42, 7.27, 5.51], "Si97": [6.92, 2.29, 3.3], "Si98": [4.01, 0.77, 10.15], "Si99": [7.69, 5.04, 4.53], "Si100": [-0.05, 0.58, 4.32], "Si101": [3.54, 8.89, 10.19], "Si102": [3.5, 2.04, 7.45], "Si103": [8.02, 7.8, 8.29], "Si104": [5.09, 9.05, 4.19], "Si105": [0.59, 9.96, 1.65], "Si106": [10.56, 8.5, 9.36], "Si107": [3.0, 5.06, 1.48], "Si108": [4.04, 10.19, 7.76], "Si109": [5.71, 8.76, 1.49], "Tl110": [3.27, 5.05, 8.63]}}, "gap_in_hse06_ev": 4.71, "gap_in_r2scan_ev": 3.81, "levels": [{"charges": "0/−1", "above_valence_edge_in_hse06_ev": 0.25, "below_conduction_edge_in_hse06_ev": 4.47, "above_valence_edge_in_r2scan_ev": 0.04, "notes_on_hse06": ["Here the spin changes on the atoms beside the Tl, and hardly on the Tl itself."]}, {"charges": "−1/−2", "above_valence_edge_in_hse06_ev": 3.47, "below_conduction_edge_in_hse06_ev": 1.24, "above_valence_edge_in_r2scan_ev": 2.7}], "vertical_levels": [{"from_charge": "0", "to_charge": "−1", "above_valence_edge_in_hse06_ev": 1.37, "below_conduction_edge_in_hse06_ev": 3.34}, {"from_charge": "−1", "to_charge": "−2", "above_valence_edge_in_hse06_ev": 4.94, "below_conduction_edge_in_hse06_ev": -0.23, "notes_on_hse06": ["Here it lies within the conduction band."]}, {"from_charge": "−2", "to_charge": "−1", "above_valence_edge_in_hse06_ev": 2.16, "below_conduction_edge_in_hse06_ev": 2.56}], "states_in_hse06": [{"charge": "0", "unpaired_electrons": 1, "carriers": "on or beside the defect", "lowest_of_the_charges_tried_at_fermi_levels": "below 0.25 eV", "formation_energy_in_r2scan_ev": 7.25, "bonds_of_the_added_Tl": "O at 1.99, N at 2.08, O at 2.13, N at 2.61 Å", "atoms_with_most_spin": [{"atom": "N24", "spin": 0.82, "from_the_added_atom_angstrom": 2.6, "bonds": "Si at 1.75, Si at 1.75, Tl at 2.61 Å"}], "other_minima": [{"uncorrected_energy_over_this_in_hse06_ev": -0.43, "unpaired_electrons": 1, "carriers": "some trapped elsewhere in the film"}], "unpaired_electrons_tried_in_either_method": [1], "starts": {"HSE06": 4, "r²SCAN": 15}, "largest_force_ev_per_angstrom": 0.033, "relaxed_positions_of_atoms_that_moved_over_0.15_angstrom": {"N2": [8.29, 6.71, 3.97], "N11": [2.59, 4.82, 10.57], "N24": [2.78, 3.26, 8.28], "N25": [6.82, 5.74, 5.7], "N27": [-0.07, 8.2, 7.85], "N44": [2.07, 3.61, 2.21], "O53": [2.12, 8.84, 9.43], "O62": [4.85, 5.15, 7.39], "O64": [2.34, 6.65, 7.95], "Si75": [6.42, 5.44, 7.33], "Si86": [1.31, 7.6, 8.66], "Si99": [7.82, 5.06, 4.43], "Si107": [2.97, 5.03, 1.67], "Tl110": [3.8, 5.53, 9.04]}}, {"charge": "−1", "unpaired_electrons": 0, "lowest_of_the_charges_tried_at_fermi_levels": "above 0.25 eV and below 3.47 eV", "formation_energy_in_r2scan_ev": 7.29, "correction_included_in_hse06_ev": 0.14, "bonds_of_the_added_Tl": "O at 1.99, N at 2.10, O at 2.14, N at 2.34 Å", "unpaired_electrons_tried_in_either_method": [0], "starts": {"HSE06": 2, "r²SCAN": 9}, "largest_force_ev_per_angstrom": 0.03, "relaxed_positions_of_atoms_that_moved_over_0.15_angstrom": {"N2": [8.31, 6.72, 3.96], "N11": [2.57, 4.81, 10.56], "N25": [6.85, 5.75, 5.69], "N27": [-0.08, 8.22, 7.84], "N44": [2.07, 3.62, 2.23], "O53": [2.14, 8.78, 9.42], "O62": [4.85, 5.25, 7.27], "O64": [2.25, 6.62, 7.86], "Si75": [6.42, 5.46, 7.32], "Si86": [1.3, 7.58, 8.64], "Si96": [7.53, 7.3, 5.41], "Si99": [7.83, 5.06, 4.42], "Si107": [2.97, 5.02, 1.63], "Tl110": [3.67, 5.37, 8.86]}}, {"charge": "−2", "unpaired_electrons": 1, "carriers": "on or beside the defect", "lowest_of_the_charges_tried_at_fermi_levels": "above 3.47 eV", "formation_energy_in_r2scan_ev": 9.99, "correction_included_in_hse06_ev": 0.83, "bonds_of_the_added_Tl": "O at 2.14, O at 2.23, N at 2.29 Å", "atoms_with_most_spin": [{"atom": "Tl110", "spin": 0.43}, {"atom": "N11", "spin": 0.16, "from_the_added_atom_angstrom": 2.3, "bonds": "Si at 1.67, Si at 1.68, Tl at 2.29 Å"}, {"atom": "O62", "spin": 0.15, "from_the_added_atom_angstrom": 2.1, "bonds": "Si at 1.56, Tl at 2.14 Å"}], "unpaired_electrons_tried_in_either_method": [1], "starts": {"HSE06": 1, "r²SCAN": 10}, "largest_force_ev_per_angstrom": 0.025, "relaxed_positions_of_atoms_that_moved_over_0.15_angstrom": {"N2": [8.3, 6.71, 3.97], "N11": [2.51, 4.83, 10.62], "N25": [6.84, 5.73, 5.68], "N27": [-0.12, 8.22, 7.85], "N44": [2.1, 3.61, 2.32], "O48": [6.72, 6.73, 8.18], "O51": [5.07, 2.14, 6.99], "O53": [2.13, 8.72, 9.42], "O62": [4.84, 5.03, 7.29], "O63": [9.53, 9.96, 8.86], "O64": [2.14, 6.54, 7.82], "Si73": [2.39, 3.34, 9.84], "Si75": [6.36, 5.39, 7.3], "Si86": [1.26, 7.53, 8.63], "Si99": [7.83, 5.05, 4.43], "Si107": [2.95, 5.01, 1.65], "Tl110": [3.86, 5.79, 9.03]}}]}